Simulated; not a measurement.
{"formula": "WOBr4", "space_group": "I4", "property": "point defect", "of": {"defect": "Nb on W's site"}, "method": {"name": "r²SCAN+rVV10 supercell at one k-point, searched from several starting structures in PBEsol, relaxed in VASP, given its energies by single points in our DFT code, corrected for its size, and set against HSE06's band edges", "program": "VASP 6.6.1 for the supercells' structures, with our DFT code for their energies, our DFT code for the band edges and the permittivity, and pydefect 0.10.1 for the correction", "known_error": "Twenty-four acceptors' levels were 0.26 eV from measured ones on average, and mostly too deep, and localised holes were up to 0.8 eV too deep; formation energies were 0.5 eV off for Schottky and Frenkel pairs, nearly all in halides, and a like calculation of neutral oxygen vacancies was 0.8 eV off. All those tests but the oxygen vacancies' had VASP's energies for the supercells, and not our DFT code's. The cells weren't relaxed again in our DFT code, which would usually change the energies only slightly. A capture's relaxation and emission peak are more sensitive to that."}, "notes": ["Charges from +1 to −1 were calculated, in a supercell of 48 atoms whose images lie 11.9 Å apart. There, at one mean-value k-point, away from Γ, VASP relaxed nine defect structures with PBEsol, and then, with r²SCAN+rVV10, the best at each charge that the defect held. A relaxation stops, often at its first step in the second functional, once it is predicted to gain under 4 meV more in the first or 8 meV in the second, and that gain is counted. One that runs out of steps may have up to 50 meV left. The size correction (after Kumagai and Oba) uses a static permittivity of 8.2 to 9.4 by axis.", "Where Nb has a partly filled d or f shell, its levels are less sure, since r²SCAN misplaces such a shell.", "Only the nearest neighbours are listed, so longer bonds may be left out.", "The remaining notes are on the crystal's structure and ground state.", "The gap of a halide in r²SCAN+rVV10 is typically 25 to 35% too narrow, by our tests.", "With spin–orbit coupling a gap in r²SCAN+rVV10 is usually too narrow, so it needn't be nearer the real one than the gap without."], "caution": "Some of these results are doubtful; see the notes after them.", "structure": {"cell": {"a": 9.03, "c": 3.85}, "sites": [["W", "2a", 0, 0, 0], ["O", "2a", 0, 0, 0.4557], ["Br", "8c", 0.0715, 0.7388, 0.9377]], "relaxed_in": "r²SCAN+rVV10", "starting_structure": "a calculated one from the Materials Project"}, "values": {"host_band_gap_eV": 1.8, "stable_charges": [0, -1], "further_charges_may_be_stable": true, "transition_levels": [{"charges": "0/-1", "above_valence_band_eV": 0.96, "below_conduction_band_eV": 0.84, "kind": "hole localised at the defect"}], "formation_energy_with_fermi_level_at_valence_band_top_eV": {"0": 1.04, "-1": 2.0}, "formation_energy_with_fermi_level_in_mid_gap_eV": 1.04, "growth_for_these_energies": {"chemical_potentials_from_elements_at_0_K_eV": {"Nb": -3.48, "W": -1.08}, "in_equilibrium_with": ["solid WO₂Br₂ (structure by analogy)", "solid NbBr₅ from the Materials Project", "solid WOBr₃ from our own calculations"]}, "unpaired_electrons": {"0": 1, "-1": 0}, "capture_of_a_carrier": {"charge_before": 0, "captures": "electron", "zero_phonon_line_eV": 0.84, "relaxation_energy_eV": 0.57, "mean_phonon_energy_meV": 23, "huang_rhys_factor": 24.9, "classical_barrier_to_nonradiative_capture_eV": 0.03, "emission_peak_if_radiative_eV": null, "emission_width_at_300_K_eV": null}}, "ground_state": {"method": "r²SCAN+rVV10", "program": "our DFT code", "energy_above_hull_meV_per_atom": 0, "magnetic_order": "none"}, "notes_on_the_results": {"notes": ["Aligned by the mean electrostatic potential, HSE06's valence-band top lies 0.36 eV below r²SCAN+rVV10's, and its conduction-band bottom 0.24 eV above r²SCAN+rVV10's, whose gap is 1.21 eV with the supercell's settings. These values leave out spin–orbit coupling, which narrows the ground state's gap by 0.21 eV. Unless it is said below, a deep level stays put while those edges move, so its depth changes by that edge's shift.", "The formation energies and levels are from single points in our DFT code with r²SCAN+rVV10, at the same k-point, on the structures that VASP relaxed: the perfect cell's and the defect's at charges of +1, 0 and −1, and also as the trapped hole distorts it. The elements' energies are our DFT code's too, as the chemical potentials are. The structures, the spins, the orbitals that decide which states count and the relaxation that follows a capture are VASP's. So are r²SCAN's own gap and band edges above, and the energy by which the perfect crystal traps a carrier, which therefore compares only roughly with the energies here.", "At the level (0/−1) the hole is localised on a pair of Br that were 3.58 Å apart. Its energy is taken from the orbital that it empties, in the distorted cell with that orbital filled, since r²SCAN would spread it out, and moves with the valence-band top from r²SCAN to HSE06. It isn't known whether the defect can turn positive, since no starting structure put a second hole into the first one's distortion.", "At a charge of −1, it has 2 O at 1.84 to 2.18 Å and 4 Br at 2.54 Å, where W had 2 O at 1.75 to 2.10 Å and 4 Br at 2.46 Å. At a charge of 0 the defect has the localised hole. It is shared by two Br, which close from 3.58 to 3.07 Å and hold 47% and 39% of its orbital.", "By these energies the crystal can't form from Br₂ and O₂ at 1000 K and 1 bar (−1.08 eV for Br and −1.10 eV for O), so the growth that needs the least of those gases is taken, whether or not it is the best.", "At a charge of 0 the defect can capture an electron from the conduction-band bottom, which frees 0.84 eV. The atoms then move, by 4.9 amu^½ Å in mass-weighted distance, and give 0.57 eV to phonons, so the emission peaks at 0.27 eV. Of that relaxation, 0.08 eV is the correction for the cell's size, mostly for the ions' polarisation beyond it. The motion and its forces are only those within the cell. By the forces that set off that motion, the phonons' mean energy is 23 meV, and so the Huang–Rhys factor is 25. That makes the band 0.27 eV wide at half its height in the cold, and 0.42 eV at 300 K. The two states' parabolas cross 0.03 eV up, which is the classical barrier to capture without light. Any error in HSE06's gap passes into these energies. Stiff modes rule the phonons' mean energy, so the Huang–Rhys factor is a lower bound. This isn't the light of a transition within Nb's own d or f shells, which wasn't calculated. By these energies so much of what the capture frees goes to phonons that it would hardly give light, so its peak and width are only for information. In our tests in GaN, this method's emission peaks were 0.15 to 0.9 eV too low.", "These further numbers aren't settled. A state at a charge of +1 isn't counted, since this method can't put a further, loosely held hole on the same footing as the trapped first one. If it is counted, then by r²SCAN+rVV10's own states, at +1, 0 and −1, without the trapped one, (+1/0) lies 0.22 eV above the valence-band top.", "By this method a hole also traps itself in the perfect crystal, by 0.31 eV, so no more than the rest of its depth binds it to the defect."]}, "run_times": {"this_property": ["Our DFT code, r²SCAN single point, 2 runs (6 atoms): 5 s (81 k-points) and 14 s (320 k-points) on 4 vCPUs (AMD EPYC).", "Our DFT code, r²SCAN single point with band energies, 2 runs (6 atoms, 81 k-points): 7 s (bands at 18 k-points) and 14 s (bands at 79 k-points) on 4 vCPUs (AMD EPYC).", "Our DFT code, HSE06 single point with band energies (6 atoms, 162 k-points, bands at 1 k-point): 37 s on 16 vCPUs (AMD EPYC).", "Our DFT code, r²SCAN single point with band energies (6 atoms, 192 k-points, bands at 4 k-points): 12 s on 4 vCPUs (Intel Xeon).", "Our DFT code, r²SCAN DFPT Γ-point phonons, permittivity and Born charges with their ground state (6 atoms, 160 k-points, further k-points of its own for the field's response): 20 s on 16 vCPUs (Intel Xeon).", "pydefect, finite-size charge corrections, 15 runs: 2 to 3 s each on 4 vCPUs (AMD EPYC), summing to 33 s.", "Our DFT code, r²SCAN+rVV10 single point, 5 runs (48 atoms, 1 k-point): from 64 s (charged cell) to 2.5 min (spin-polarised) on 4 vCPUs (Intel Xeon), summing to 7.2 min.", "Our DFT code, r²SCAN+rVV10 single point with band energies, 2 runs (6 atoms, 192 k-points): 35 s (bands at 4 k-points) and 36 s (bands at 18 k-points) on 4 vCPUs (Intel Xeon).", "Its runs, timed or not, include those on the perfect crystal, and any on an element, but not those behind its hull of competing phases."]}}